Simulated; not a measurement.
{"formula": "Li2BaCd2Ge2", "space_group": "R-3m", "property": "Seebeck coefficient against doping and temperature", "of": {"carriers": "holes"}, "method": {"name": "Boltzmann equation at a constant relaxation time, on HSE06's bands with spin–orbit coupling, as our own script fitted them to its levels and r²SCAN's", "program": "The DFT code and BoltzTraP2 26.3.1", "known_error": "In our tests on five undoped semimetals at 300 K, it had the wrong sign in two, and missed the measured coefficients by 8 to 79 μV/K, while it gave another, Fe₂VAl, a false gap of about 1 eV. In later tests with the DFT code on ScAs and WSi₂, whose bands overlap by over 1 eV, it had the right signs, and missed their small coefficients by up to 7 μV/K. Our only test on a doped crystal whose bands overlap by over 0.1 eV in r²SCAN was Cu₃SbSe₄, which is really a semiconductor, and there it missed measured coefficients by up to 370 μV/K. Our checks add no k-points between the lines that a note describes, so a value can occasionally be off by several times what they show, above all where many bands cross near an edge, as in a supercell."}, "notes": ["Each mass is that of one parabolic band with as many holes and the same conductivity or Seebeck coefficient. Those are of the holes alone, and count the undoped crystal's own among them.", "The values without an axis are for grains of all orientations side by side.", "While one sign of carrier conducts, the coefficient depends on how the relaxation time changes with energy, and not on its length. The second set of values has scattering in proportion to the density of states, which in doped crystals missed measurements by more, nearly always falling short, and sometimes had the wrong sign. Among undoped semimetals it had the measured sign in CoSi, NbP, NbAs, TaAs and ScAs, but on r²SCAN's bands not in Fe₂VAl.", "Doping only moves the Fermi level in the static crystal's bands, which is crude at 10²¹ per cm³. Phonon drag and polarons are left out, and whether the crystal can be so doped or so heated isn't calculated."], "caution": "Some of these results are doubtful; see the notes after them.", "values": {"net_doping_per_cm3": [1e+18, 1e+19, 1e+20, 1e+21], "seebeck_coefficient_microvolt_per_K": {"300 K": [-13, -13, -13, -5], "600 K": [-18, -18, -17, -3], "900 K": [-17, -17, -16, 0]}, "seebeck_coefficient_with_scattering_by_density_of_states_microvolt_per_K": {"300 K": [-22, -22, -22, 24], "600 K": [-19, -19, -17, 20], "900 K": [-15, -14, -12, 15]}, "seebeck_coefficient_by_axis_microvolt_per_K": {"a": {"300 K": [-6, -6, -6, 3], "600 K": [-5, -5, -4, 10], "900 K": [1, 1, 2, 16]}, "c": {"300 K": [-37, -37, -40, -73], "600 K": [-66, -67, -70, -104], "900 K": [-85, -85, -88, -114]}}, "conductivity_over_relaxation_time_1e18_per_ohm_m_s": {"300 K": [140, 140, 130, 120], "600 K": [140, 140, 140, 120], "900 K": [140, 140, 140, 130]}, "conductivity_over_relaxation_time_by_axis_1e18_per_ohm_m_s": {"a": {"300 K": [160, 160, 160, 160], "600 K": [170, 170, 160, 170], "900 K": [170, 170, 170, 170]}, "c": {"300 K": [85, 85, 80, 38], "600 K": [86, 85, 81, 42], "900 K": [87, 86, 83, 48]}}, "undoped_seebeck_coefficient_microvolt_per_K": {"300 K": -13, "600 K": -18, "900 K": -17}, "undoped_seebeck_coefficient_with_scattering_by_density_of_states_microvolt_per_K": {"300 K": -22, "600 K": -19, "900 K": -15}, "undoped_seebeck_coefficient_by_axis_microvolt_per_K": {"a": {"300 K": -6, "600 K": -5, "900 K": 1}, "c": {"300 K": -37, "600 K": -66, "900 K": -85}}, "undoped_conductivity_over_relaxation_time_1e18_per_ohm_m_s": {"300 K": 140, "600 K": 140, "900 K": 140}, "undoped_conductivity_over_relaxation_time_by_axis_1e18_per_ohm_m_s": {"a": {"300 K": 160, "600 K": 170, "900 K": 170}, "c": {"300 K": 85, "600 K": 86, "900 K": 87}}, "undoped_carriers_of_each_sign_per_cm3": {"300 K": 8.2e+20, "600 K": 8.5e+20, "900 K": 9.1e+20}, "fermi_level_below_the_valence_band_top_eV": {"300 K": [0.58, 0.59, 0.6, 0.69], "600 K": [0.58, 0.58, 0.59, 0.7], "900 K": [0.58, 0.58, 0.59, 0.7]}, "conductivity_mass_in_electron_masses": {"300 K": [0.32, 0.32, 0.32, 0.36], "600 K": [0.32, 0.32, 0.33, 0.37], "900 K": [0.33, 0.33, 0.34, 0.38]}, "seebeck_mass_in_electron_masses": {"300 K": [0.43, 0.44, 0.47, 0.76], "600 K": [0.51, 0.52, 0.53, 0.71], "900 K": [0.56, 0.56, 0.57, 0.68]}, "highest_power_factor_over_relaxation_time_1e10_W_per_m_K2_s": {"900 K": null}, "doping_at_that_power_factor_per_cm3": {"900 K": null}, "seebeck_coefficient_at_that_power_factor_microvolt_per_K": {"900 K": null}, "overlap_of_these_bands_eV": 0.78}, "structure": {"cell": {"a": 4.6, "c": 26.249}, "sites": [["Li", "6c", 0, 0, 0.1429], ["Ba", "3a", 0, 0, 0], ["Cd", "6c", 0, 0, 0.4378], ["Ge", "6c", 0, 0, 0.2474]], "relaxed_in": "r²SCAN", "starting_structure": "a calculated one from the Open Quantum Materials Database"}, "ground_state": {"method": "r²SCAN", "program": "dft", "energy_above_hull_meV_per_atom": 0, "magnetic_order": "none"}, "notes_on_the_results": {"notes": ["The bands are r²SCAN's, corrected by a fit to HSE06's own levels at 45 k-points. Near the edges the fit misses a point that is left out of it by about 4 meV, on average.", "The bands have an overlap of 0.78 eV, against an overlap of 0.80 eV in r²SCAN with spin–orbit coupling. A narrow gap or an overlap can change much with the method, and these results with it.", "Within 0.3 eV of their top, the valence bands have maxima at the zone-boundary point k = (0, 0, 1.5) (one valley) and at the zone-boundary point k = (0, 0, 1.5) (one valley, 0.17 eV lower). Here k is in the reciprocal axes of the conventional cell. Valleys with a barrier of under 15 meV between them count as one. Where two bands cross, the interpolation can make the crossing look like a valley.", "The sums count the calculated bands' states within 1.2 eV of the band edges, with BoltzTraP2's limit on the Fermi function's argument (fd._FD_XMAX) set to 60. For the second set, our script finds the mean squared velocity at each energy in bins of 0.005 meV, on up to eight randomly shifted k-meshes.", "BoltzTraP2 interpolated the bands from 1,567 k-points that symmetry leaves distinct, and misses further points in and around the overlap by about 1 meV. The crystal's lattice planes lie up to 8.7 Å apart, so each k-point near a band edge was put on a line of 16 across the zone, at right angles to those planes. As a check, the sums were repeated with lines of half as many, and with a Fourier series that is smoother from one line to the next, and on a coarser mesh of the interpolated bands, each time with other random shifts. That changes the given tables of Seebeck coefficients and conductivities by 1% or less, with a coefficient's size taken as at least 86 μV/K and at most 500. Any that it changes by over 5%, or doesn't give, is null, as is an axis's coefficient wherever its conductivity is. So is any mass or power factor that rests on one, or itself changes by over 10%, or whose best doping isn't settled.", "If the real crystal has a gap, even HSE06 may leave it too narrow or closed, since the structure was relaxed without one, which can move the bonds that set it.", "The undoped crystal's own electrons and holes change the coefficient by 10 μV/K or more up to 10²¹ per cm³ at 300 K, up to 10²¹ at 600 K and up to 10²¹ at 900 K, and the second set's often at heavier doping and lower temperature too. Those values, of which some even have their sign reversed, hang on the overlap, and on giving electrons and holes the same relaxation time.", "The undoped values hang on the overlap, and the coefficient above all on the assumption that electrons and holes have the same relaxation time.", "The highest power factor is sought among the dopings of 10¹⁷ to 10²¹ per cm³ that give the coefficient the carriers' own sign, and leave the Fermi level within 0.5 eV of the overlap. At 300 and 600 K there is no such doping."]}, "run_times": {"this_property": ["r²SCAN+SOC single point with band energies, 11 runs (7 atoms, 392 k-points): from 11 s (bands at 105 k-points) to 37 s (bands at 125 k-points) on 16 vCPUs, summing to 3.7 min.", "Gaussian-process model of a hybrid's correction to the bands, 3 runs: 2 s each on 4 vCPUs (AMD EPYC), summing to 6 s.", "HSE06+SOC single point with band energies, 2 runs (7 atoms, 32 k-points, light settings): 48 s (bands at 16 k-points) and 1.9 min (bands at 21 k-points) on 16 vCPUs.", "r²SCAN+SOC single point with band energies, 6 runs (7 atoms, 392 k-points, bands at 144 k-points): 48 to 63 s each on 16 vCPUs (Intel Xeon), summing to 5.2 min.", "BoltzTraP2, band interpolation and Boltzmann transport, 4 runs (7 atoms, 8 bands): from 42 s to 90 s (both of those: 1,567 irreducible k-points) on 4 vCPUs, summing to 4.7 min.", "BoltzTraP2, band interpolation and search for valleys (7 atoms, 8 bands, 709 irreducible k-points): 29 s on 4 vCPUs (AMD EPYC).", "Together these used 3.5 vCPU-hours."]}}